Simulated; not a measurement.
{"formula": "LaV3O9", "space_group": "P2_1/m", "property": "point defect", "of": {"defect": "Mg on La's site"}, "method": {"name": "DD-RSH-CAM supercell at one k-point, with the atoms held where r²SCAN left them after a search in PBEsol, and corrected for its size", "program": "VASP 6.6.1, with our DFT code for the band gap and the permittivities, and pydefect 0.10.1 for the correction", "known_error": "Four deep acceptors' levels were 0.4 to 1.2 eV deeper than measured."}, "notes": ["Charges from +3 to −1 were calculated, in a supercell of 78 atoms whose images lie 9.5 Å apart. There, at one mean-value k-point, away from Γ, VASP relaxed 18 defect structures with PBEsol, and then, with r²SCAN, the best at each charge that the defect held. A relaxation stops, often at its first step in the second functional, once it is predicted to gain under 4 meV more in the first or 8 meV in the second, and that gain is counted. One that runs out of steps may have up to 50 meV left. The size correction (after Kumagai and Oba) uses a static permittivity of 10 to 20 by axis.", "VASP then ran DD-RSH-CAM on four of the defect's structures and on the perfect cell, with the atoms held. Those are the states that were stable in r²SCAN or might become so, and the hybrid hasn't tested any other charge. The valence-band top is the perfect cell's highest level, moved by r²SCAN's step from its k-point to the true top, and the gap of 5.7 eV is DD-RSH-CAM's by our DFT code. DD-RSH-CAM's share of exact exchange falls from 100% at short range to 23% at long range, which is the inverse of the crystal's electronic permittivity, and is half way between at 0.3 Å. Where a band edge is made of d levels whose shell isn't full, DD-RSH-CAM's gap can be far too wide: by 1 to 3 eV in the monoxides from MnO to NiO (Liu et al., 2020, J. Phys.: Condens. Matter 32, 015502). In our tests it is 0.7 eV too wide in TiO₂, whose shell is empty, and in LiCoO₂, whose cobalt has no moment, it is 6.5 eV where HSE06 gives 4.2.", "The remaining notes are on the crystal's structure and ground state.", "In our tests on thirteen oxides of pentavalent V, the gap in r²SCAN was from 13% narrower than the measured one to 30% wider, and more often wider."], "caution": "Some of these results are doubtful; see the notes after them.", "structure": {"cell": {"a": 4.974, "b": 9.489, "c": 7.44, "beta": 100.25}, "sites": [["La", "2e", 0.0784, 0.25, 0.0009], ["V", "2e", 0.7358, 0.25, 0.3487], ["V", "4f", 0.4441, 0.5725, 0.3011], ["O", "2e", 0.0654, 0.25, 0.3532], ["O", "2e", 0.6141, 0.25, 0.125], ["O", "2e", 0.7165, 0.25, 0.723], ["O", "4f", 0.2227, 0.0089, 0.1442], ["O", "4f", 0.2817, 0.1096, 0.7815], ["O", "4f", 0.3883, 0.5926, 0.5598]], "relaxed_in": "r²SCAN", "starting_structure": "a calculated one from the Materials Project"}, "values": {"host_band_gap_eV": 5.67, "stable_charges": [1, -1], "transition_levels": [{"charges": "+1/-1", "above_valence_band_eV": 2.15, "below_conduction_band_eV": 3.52}]}, "ground_state": {"method": "r²SCAN", "program": "our DFT code", "energy_above_hull_meV_per_atom": 14, "magnetic_order": "none"}, "notes_on_the_results": {"notes": ["As the Fermi level rises through the gap, the defect's charge goes from +1 to −1. (+1/−1) lies 2.15 eV above the valence-band top and 3.52 eV below the conduction-band bottom. It takes more than one electron at once (negative U), and there the charge 0 lies 0.35 eV higher.", "Counting from the valence-band top, the study from r²SCAN's energies, in HSE06's gap of 4.2 eV, has (+1/−1) at 1.36 eV. That puts (+1/−1) 2.84 eV below HSE06's conduction-band bottom.", "At a charge of −1, it has 6 O at 2.04 to 2.56 Å, where La had 10 O at 2.46 to 2.98 Å (of which 4 O are now 2.91 to 3.38 Å away), and lies 0.6 Å off the site. At a charge of +1, it has 6 O at 2.04 to 2.20 Å, where La had 10 O at 2.46 to 2.98 Å (of which 4 O are now 3.40 to 3.65 Å away), and lies 0.9 Å off the site.", "At a charge of 0, DD-RSH-CAM leaves a force of 3.1 eV/Å, net of any in the perfect cell, on an atom of a localised state that misses being stable by 0.35 eV, so that state might gain up to some tenths of an eV by relaxing.", "Places off the site weren't searched at a charge of −1, and so small an ion may lie lower at one. This Mg has no valence electron left to give once the defect's charge is −1, so at +1 the further holes are on the host's atoms, some of which may have formed a new bond. Only the nearest neighbours are listed, so longer bonds may be left out."]}, "run_times": {"this_property": ["Our DFT code, r²SCAN DFPT permittivity and Born charges with their ground state (26 atoms, 48 k-points, further k-points of its own for the field's response): 35 s on 16 vCPUs (Intel Xeon).", "Our DFT code, RPA@r²SCAN dielectric matrix at one q-point with its ground state (26 atoms, 2 k-points, 1,442 empty bands, 150 eV screening cutoff): 75 s on 16 vCPUs (AMD EPYC).", "Our DFT code, DD-RSH-CAM single point (26 atoms, 24 k-points): 2.0 min on 16 vCPUs (AMD EPYC).", "Our DFT code, DD-RSH-CAM's screened stand-in single point with band energies (26 atoms, 24 k-points, bands at 3 k-points): 3.2 min on 16 vCPUs (AMD EPYC).", "Our DFT code, r²SCAN single point (26 atoms, 24 k-points): 10 s on 4 vCPUs (AMD EPYC).", "Our DFT code, HSE06 single point with band energies (26 atoms, 24 k-points, bands at 3 k-points): 2.2 min on 16 vCPUs (AMD EPYC).", "Our DFT code, r²SCAN single point with band energies (26 atoms, 63 k-points, bands at 4 k-points): 9 s on 16 vCPUs (AMD EPYC).", "Our DFT code, r²SCAN DFPT Γ-point phonons, permittivity and Born charges with their ground state (26 atoms, 48 k-points, further k-points of its own for the field's response): 98 s on 16 vCPUs (AMD EPYC).", "pydefect, finite-size charge corrections, 32 runs: 1 to 6 s each on 4 vCPUs (AMD EPYC), summing to 1.7 min.", "Its runs, timed or not, include those on the perfect crystal, and the semilocal search for the defect's structures."]}}